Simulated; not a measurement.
{"formula": "LiVTe3O12", "space_group": "P2", "property": "effective masses", "method": {"name": "r²SCAN without spin–orbit coupling or phonons, as the bare bands' conductivity masses, averaged over each edge's carriers at 300 K", "program": "The DFT code and BoltzTraP2 26.3.1", "known_error": "In our tests against HSE06 with spin–orbit coupling, r²SCAN's mean masses were 8% off for the electrons of 12 semiconductors and 13% off for the holes of nine, which were mostly too light."}, "notes": ["A carrier's mass is the harmonic mean over directions.", "The distance to the next band is the least at one k-point, among the states within 0.1 eV of the edge.", "A density-of-states mass gives the effective density of states at 300 K, and can lie under the conductivity mass where a band isn't parabolic.", "The remaining notes are on the crystal's structure and ground state.", "In our tests on thirteen oxides of pentavalent V, the gap in r²SCAN was from 13% narrower than the measured one to 30% wider, and more often wider."], "values": {"electron_mass_mₑ": 2.0, "electron_masses_by_direction_mₑ": {"normal to the ab plane": 1.2, "along b": 3.1, "along a": 3.1}, "electron_density_of_states_mass_mₑ": 1.7, "effective_density_of_conduction_states_at_300_K_per_cm3": 5.5e+19, "conduction_bottom_at": "Γ", "distance_to_the_next_conduction_band_eV": 0.22, "hole_mass_mₑ": 2.5, "hole_masses_by_direction_mₑ": {"along b": 1.9, "at 22° from [10−1]": 2.2, "at 19° from [101]": 4.2}, "hole_density_of_states_mass_mₑ": 2.3, "effective_density_of_valence_states_at_300_K_per_cm3": 8.8e+19, "valence_top_at": "Γ", "distance_to_the_next_valence_band_eV": 0.23}, "structure": {"cell": {"a": 4.803, "b": 8.316, "c": 5.122, "beta": 93.46}, "sites": [["Li", "1a", 0, 0.0007, 0], ["V", "1d", 0.5, 0.0999, 0.5], ["Te", "1a", 0, 0.5942, 0], ["Te", "1b", 0, 0.7842, 0.5], ["Te", "1c", 0.5, 0.2774, 0], ["O", "2e", 0.2082, 0.77, 0.8346], ["O", "2e", 0.2155, 0.6174, 0.3277], ["O", "2e", 0.2423, 0.9455, 0.3808], ["O", "2e", 0.2464, 0.4417, 0.8622], ["O", "2e", 0.2848, 0.1164, 0.8048], ["O", "2e", 0.3004, 0.2549, 0.307]], "relaxed_in": "r²SCAN", "starting_structure": "a calculated one from the Alexandria database"}, "ground_state": {"method": "r²SCAN", "program": "dft", "energy_above_hull_meV_per_atom": 51, "magnetic_order": "none"}, "notes_on_the_results": {"notes": ["The remaining notes are on the crystal's structure and ground state.", "Another structure of this formula, one from the Materials Project in space group P1, lies 9 meV per atom below the crystal."]}, "run_times": {"this_property": ["r²SCAN single point with band energies, 5 runs (17 atoms, 48 k-points): from 17 s (bands at 88 k-points) to 42 s (bands at 320 k-points) on 16 vCPUs (Intel Xeon), summing to 2.2 min.", "BoltzTraP2, band interpolation and Boltzmann transport (17 atoms, 6 bands, 443 irreducible k-points): 6 s on 4 vCPUs (Intel Xeon).", "Together these used 36 vCPU-minutes."]}}